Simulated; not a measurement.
{"formula": "Na4Y3PaSe8", "space_group": "R-3m", "property": "relaxed structure and formation energy", "method": {"name": "r²SCAN+rVV10", "program": "dft", "known_error": "On compounds of Pa to Cm in our tests, with or without rVV10, it missed over 50 measured formation enthalpies by 0.07 to 0.08 eV per atom and 147 volumes by 2.2% on average. Its competing phases and elements may have used any of our builds. Put on one zero, their energies agreed within 0.13 meV per atom in nine of ten, but about one magnetic run in fifty ended in another state."}, "notes": ["A learned potential took the relaxation's first steps, and DFT finished it. No distortion of lower symmetry was looked for, except any that an order of spins or orbitals brings, so the crystal may be unstable against one.", "The values with spin–orbit coupling rest on a further run, with no atom moved and the spins started along c. All the others leave it out. With Pa to Cm we haven't tested the coupling's effect on the formation energy against measurement, and it can differ much between functionals and between programs.", "The hull is built from a list of measured and predicted phases of these elements, in the same method. Most of those were relaxed by a learned potential and then loosely by DFT, which in a few left the potential's cell as it was.", "In our tests the cohesive energies of 22 transition metals missed by 0.4 eV per atom on average, and a compound carries its elements' errors in proportion.", "In our tests the cohesive energies of Th to Cm missed by up to 1 eV per atom.", "The states at the Fermi level are averaged over about 0.1 eV.", "A label such as Na1 counts that element's sites, in the structure's order.", "The formation energy is relative to bcc Na, hcp Y (ferromagnetic in r²SCAN+rVV10, unlike the real metal; the moments lower that metal by about 40 meV per Y atom), tetragonal Pa and trigonal Se.", "Our list of phases has no other structure of this formula, so none was compared.", "Few compounds of Pa have been made, so a missing competing phase is likelier than usual.", "A partly filled 5f shell has several states in r²SCAN, and a calculation can end in one that is up to 0.1 eV per atom above the lowest, with another gap and another ranking of the magnetic orders.", "The moments on protactinium are the spins alone, without the orbital moment, which opposes the spin and is usually as large or larger. The real moments on protactinium, and their order, may be quite different, or they may vanish.", "Protactinium has no stable isotope, so this crystal is radioactive.", "r²SCAN+rVV10 can give a metal moments that are too large, or that the real one lacks, and can choose the wrong order."], "values": {"formation_energy_eV_per_atom": -1.853, "energy_above_hull_meV_per_atom": 25, "cohesive_energy_eV_per_atom": 4.73, "band_gap_eV": 0.0, "states_at_fermi_level_per_eV_per_atom": 0.33, "unenhanced_sommerfeld_coefficient_mJ_per_K2_per_mol_of_atoms": 0.78, "density_g_per_cm3": 5.0, "volume_Å3_per_atom": 25.34, "magnetic_order": "antiferromagnetic", "kind_of_order_is_decided_in_this_method": true, "net_moment_μB_per_formula_unit": 0.0, "formation_energy_with_spin_orbit_eV_per_atom": -1.852, "band_gap_with_spin_orbit_eV": 0.0, "states_at_fermi_level_with_spin_orbit_per_eV_per_atom": 0.42, "dimensions_of_bonding": 3, "is_polar": false, "nearest_neighbours_Å": {"Y–Se": 2.87, "Pa–Se": 2.9, "Na–Se": 2.98}, "neighbours": {"Na1": "6 Se at 2.98 Å [NaSe₆ octahedron, angles 87 to 93°]", "Na2": "6 Se at 3.00 Å [NaSe₆ octahedron, angles 87 to 93°]", "Y": "6 Se (2 at 2.87 and 4 at 2.88 Å) [YSe₆ octahedron]", "Pa": "6 Se at 2.90 Å [PaSe₆ octahedron]", "Se1": "3 Y at 2.87 Å and 3 Na at 3.00 Å", "Se2": "2 Y at 2.88 Å, 1 Pa at 2.90 Å and 3 Na (1 at 2.98 and 2 at 3.00 Å)"}, "lowest_mixture_of_other_formulas": [{"formula": "NaYSe2", "space_group": "R-3m", "share_of_atoms": 0.75, "formation_energy_eV_per_atom": -1.995, "structure_is_from": "the Materials Project"}, {"formula": "Na2PaSe3", "space_group": "C2/m", "share_of_atoms": 0.188, "formation_energy_eV_per_atom": -1.581, "structure_is_from": "OQMD"}, {"formula": "PaSe", "space_group": "C2/m", "share_of_atoms": 0.062, "formation_energy_eV_per_atom": -1.358, "structure_is_by_analogy": true}], "energy_above_that_mixture_meV_per_atom": 25}, "structure": {"cell": {"a": 8.246, "c": 20.651}, "sites": [["Na", "3a", 0, 0, 0], ["Na", "9e", 0.5, 0, 0], ["Y", "9d", 0.5, 0, 0.5], ["Pa", "3b", 0, 0, 0.5], ["Se", "6c", 0, 0, 0.2446], ["Se", "18h", 0.1654, 0.8346, 0.0877]], "relaxed_in": "r²SCAN+rVV10", "before_relaxation": {"source": "a calculated one from the Alexandria database", "space_group": "R-3m", "cell": {"a": 8.288, "c": 21.113}, "sites": [["Na", "3a", 0, 0, 0], ["Na", "9e", 0.5, 0, 0], ["Y", "9d", 0.5, 0, 0.5], ["Pa", "3b", 0, 0, 0.5], ["Se", "6c", 0, 0, 0.2437], ["Se", "18h", 0.1666, 0.8334, 0.089]]}}, "notes_on_the_results": {"notes": ["Through its 6 Se, Na1 shares edges with 6 Na and 6 Y, and corners with 6 Pa. Through its 6 Se, Na2 shares edges with 6 Na, 4 Y and 2 Pa, and corners with 6 Y. Through its 6 Se, Y shares edges with 6 Na, 4 Y and 2 Pa, and corners with 6 Na. Through its 6 Se, Pa shares edges with 6 Na and 6 Y, and corners with 6 Na.", "Its Fermi level lies about 0.5 eV above a gap of about 2.1 eV, with 4 electrons between them for every 32 atoms. r²SCAN puts the filled 5f levels of protactinium too high and the empty ones too low, which can close a gap."]}, "run_times": {"relaxation_and_ground_state": ["The learned potential PET-MAD, first guess at the structure, which DFT may not use (16 atoms): 11 s on 4 vCPUs (AMD EPYC).", "r²SCAN+rVV10 single point, 2 runs (16 atoms, 3×3×3 k-mesh, spin-polarised): 70 s (light settings) and 1.7 min on 4 vCPUs (Intel Xeon).", "r²SCAN+rVV10 single point, 5 runs (spin-polarised): from 32 s (32 atoms, 49 k-points, light settings) to 3.0 min (16 atoms, 8×8×8 k-mesh) on 16 vCPUs (Intel Xeon), summing to 5.3 min.", "r²SCAN+rVV10 relaxation (16 atoms, 98 k-points, spin-polarised, 6 steps): 3.2 min on 16 vCPUs (Intel Xeon).", "r²SCAN+rVV10 single point (16 atoms, 108 k-points, light settings): 26 s on 4 vCPUs (Intel Xeon).", "r²SCAN+rVV10 single point, 8 runs (spin-polarised): from 9 s (16 atoms, 3×3×3 k-mesh, light settings) to 8.3 min (32 atoms, 256 k-points) on 16 vCPUs, summing to 18 min.", "r²SCAN+rVV10 relaxation, 5 runs (spin-polarised): from 1.7 min (16 atoms, 120 k-points, 6 steps) to 3.6 min (32 atoms, 64 k-points, 4 steps) on 16 vCPUs (Intel Xeon), summing to 11 min.", "r²SCAN+rVV10 single point with band energies (32 atoms, 256 k-points, bands at 120 k-points, spin-polarised): 3.8 min on 16 vCPUs (AMD EPYC).", "r²SCAN+rVV10 single point with density of states (32 atoms, 24 k-points, 192-point k-mesh for the density of states, spin-polarised): 74 s on 16 vCPUs (Intel Xeon).", "r²SCAN+rVV10+SOC single point with density of states (32 atoms, 24 k-points, 192-point k-mesh for the density of states): 5.8 min on 16 vCPUs (Intel Xeon).", "Together these used 13 vCPU-hours."]}}